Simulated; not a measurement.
{"formula": "LiCa3OsO6", "space_group": "R-3c", "property": "orbital make-up of the electronic states", "method": {"name": "r²SCAN, with Löwdin's projections of the states", "program": "our DFT code", "known_error": "In our tests on 61 crystals, our DFT code and VASP agreed within 0.05 eV on a centre and 1 point on a share nine times in ten, but another choice of orbitals often changes a share by 10 to 60% of itself, and typically moves a centre by 0.1 eV, or by 0.3 for an early metal's d and 0.7 for a metal's p."}, "notes": ["Our DFT code projects the states on free atoms' orbitals, made orthogonal by Löwdin's method, and our own script averages over energy, so counts and shares are approximate.", "A shell's centre is the mean energy of the middle 80% of its filled states, over all its element's atoms, and its marks are the means around their 10% and 90% points. Its count includes its share of the bonds, so a formally empty shell has one too.", "What a shell has below the lowest energy that is counted, as in the 2s bands of N, O and F, is left out, so its count can be short.", "Energies are from the valence-band top, and states are counted down to −12 eV. A shell may have gaps between its marks, so its centre is a mean and needn't be a level. Weight in a distant band can pull a mark far out, and the centre too.", "The shares of the highest filled and the lowest empty state are means over any states that are degenerate with them. Those within 0.3 eV can differ, since a flatter band nearby can outweigh that state.", "The rest of the states lies in shells that aren't named, such as most elements' outer s, or in no orbital, as between the atoms. Most metals' empty p shells aren't projected on, so their neighbours' counts and shares take in part of that weight.", "The empty d shell of Ca is projected on for the shares, and not for the counts.", "The d shell of Ca is wide enough to take in part of the neighbours' states, so its weight in the filled states can be too high.", "These states are calculated without spin–orbit coupling, which would split Os 5d.", "The remaining notes are on the crystal's structure and ground state.", "With spin–orbit coupling a gap in r²SCAN is usually too narrow, so it needn't be nearer the real one than the gap without.", "The magnetic orders were compared without spin–orbit coupling, which is strong on Os, and can change which is lowest.", "r²SCAN can choose the wrong magnetic order, or give one to a crystal that really has none."], "caution": "The crystal's structure or ground state is in some doubt; see the notes after the results.", "structure": {"cell": {"a": 9.254, "c": 10.748}, "sites": [["Li", "6a", 0, 0, 0.25], ["Ca", "18e", 0.3542, 0, 0.25], ["Os", "6b", 0, 0, 0], ["O", "36f", 0.0288, 0.1847, 0.3937]], "relaxed_in": "r²SCAN", "starting_structure": "a measured one from the Crystallography Open Database"}, "values": {"filled_shells": {"Os 5d": {"electrons_per_atom": 5.3, "centre_eV": -4.47, "lower_mark_eV": -6.3, "upper_mark_eV": -0.1}, "O 2p": {"electrons_per_atom": 5.2, "centre_eV": -3.32, "lower_mark_eV": -5.8, "upper_mark_eV": -1.6}}, "shares_within_0.3_eV_of_the_valence_band_top_percent": {"Os 5d": 47, "O 2p": 45, "Ca 3d": 5, "the rest": 4}, "shares_within_0.3_eV_of_the_conduction_band_bottom_percent": {"Os 5d": 61, "O 2p": 29, "Ca 3d": 6, "the rest": 4}, "shares_of_the_highest_filled_state_percent": {"O 2p": 49, "Os 5d": 45, "Ca 3d": 3, "the rest": 3}, "shares_of_the_lowest_empty_state_percent": {"Os 5d": 60, "O 2p": 27, "Ca 3d": 10, "the rest": 3}}, "ground_state": {"method": "r²SCAN", "program": "our DFT code", "energy_above_hull_meV_per_atom": 0, "magnetic_order": "antiferromagnetic"}, "notes_on_the_results": {"notes": ["The remaining notes are on the crystal's structure and ground state.", "Without a U, the gap in r²SCAN of a compound with moments on an open d shell can be several times too narrow."]}, "run_times": {"this_property": ["Our DFT code, r²SCAN single point with density of states, 2 runs (22 atoms, 4×4×4 k-mesh, 9×9×9 k-mesh for the density of states, spin-polarised): 42 to 51 s each on 16 vCPUs (AMD EPYC).", "Of these, the runs added for the analysis of the shells (methods run: r²SCAN) used 11 vCPU-minutes.", "Of these, the runs added for the analysis of the band edges (methods run: r²SCAN) used 14 vCPU-minutes.", "A calculation may also rest on runs that weren't added for it."]}}